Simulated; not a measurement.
{"material": "A free film of wurtzite (P6₃mc) GaN with (0001) faces, 10 layers of cations thick, in a 2×2 cell, at its crystal's own lattice, with 3 × (OH⁻ added on the polarisation's positive face and H⁺ added on its negative one) in the cell", "series": ["A free film of a compound in the phase wurtzite (P6₃mc) with (0001) faces, 10 layers of cations thick, in a 2×2 cell, at its crystal's own lattice, with 3 × (OH⁻ added on the polarisation's positive face and H⁺ added on its negative one) in the cell. What changes is the compound.", "A free film of wurtzite (P6₃mc) GaN with (0001) faces, 10 layers of cations thick, in a 2×2 cell, at its crystal's own lattice. What changes is what cancels the polarisation's bound charge.", "A free film of wurtzite (P6₃mc) GaN with (0001) faces, in a 2×2 cell, at its crystal's own lattice, with 3 × (OH⁻ added on the polarisation's positive face and H⁺ added on its negative one) in the cell. What changes is the thickness."], "method": "Plane-wave PAW DFT in VASP 6.6.1, with static nuclei and a 600 eV cutoff, on a neutral periodic film of Ga40N40H6O3 with 14 Å of vacuum and a dipole correction. It was cut from the crystal's r²SCAN+rVV10 structure (indexed on a cell of 3.185, 3.185 and 5.188 Å at 90.0°, 90.0° and 120.0°), with a face of 6.369 × 6.369 Å at 60.0°. Energies are on a 3×3 k-mesh. Levels are on a 3×3 one with Γ, which can miss a band's edge, and so are HSE06's energies, as differences from r²SCAN+rVV10's. One-shot HSE06 is HSE06's energy and levels on r²SCAN+rVV10's orbitals, without self-consistency. There is no vibrational energy, substrate or electrode. The learned potential PET-MAD, with an electrostatic term of ours, relaxed 972 arrangements of a face on 1 cut of the crystal, with the inside held, and then 27 whole films. It also relaxed 4 starts made from the forms that like films take at another thickness or strain, in a smaller cell or in a like compound. This film comes from such a start. With steps from PET-MAD, r²SCAN+rVV10 relaxed 5 structures, and this is the lowest that keeps the phase. The others ended +0.05, +0.15, +0.19 and +0.30 eV from it. No larger cell was searched, and no other phase unless this film or a like one fell into it. Its cations were cut only as they can be in the face's smallest cell. Every atom was free, with no symmetry. The other functionals' values are single points on that structure and on its crystal's. By our own marks, a film keeps its phase if at most a twentieth of its middle layers' bonds break, as few are new, and as vectors they lie within 0.28 Å of the crystal's on average. A bond that moves by over 1.2 Å counts as broken.", "known_errors": ["We have no measured energy for this sort of ending.", "The crystals' ionisation energies in HSE06, one-shot or self-consistent, against 9 from photoemission on oxides and GaN: 7% off on average (our mark is 10%), and 3 are too large in size; the changes between them are 71% off (mark 50%), and 24 of 27 go the right way. This missed our marks.", "A search with twice the effort, from another seed, found a lower form, by over 0.02 J/m², in 3 of 34 films with an ending or moved ions that keep their phase. The largest gain was 0.09 J/m², or 8% of their mean surface energy.", "The records give the forms so found, but a film with no such start may have missed as much.", "With hydrogen on the faces, the levels depend on which of several nearly tied arrangements is lowest. In 33 of our first 94 watered films with several forms, those within 0.1 eV of each other differed by over 0.5 eV in the vacuum's step, and by up to 1.9 eV, or 30% of an ionisation energy.", "In PBEsol, Quantum ESPRESSO's energies for each area differ from VASP's by 1.1% on average, in 82 of our bare films.", "On average over the 22 of our bare GaN films that had both, one-shot HSE06 differs from self-consistent HSE06 by 0.2% in the energy for each area, +0.15 eV (+2.4%) in the ionisation energy and -0.00 eV (-0.1%) in the gap."], "thickness_at_the_crystal's_density_nm": 2.59, "r²SCAN+rVV10_phase": "Of the 80 bonds that its middle has as cut, it has broken 0, and it has made 0 new. As vectors they lie 0.01 Å from the crystal's. The coordination there is 4.0. So it keeps its phase.", "energies": {"about": "The film's energy over that of its crystal and the gases, for the area of its two faces, so it's their mean. The cell takes up 3 H2O, as free molecules at 0 K.", "surface_energy_J_per_m2": {"r²SCAN+rVV10": 0.321, "r²SCAN": 0.191, "PBEsol": 0.243, "LDA": 0.162, "one-shot HSE06": 0.295, "spread_as_percent_of_the_main_value": 50}, "the_compound's_usual_phase": "wurtzite (P6₃mc)", "the_film's_energy_over_that_phase's_crystal_and_the_gases_meV_per_cation": {"r²SCAN+rVV10": 35.2, "r²SCAN": 20.9, "PBEsol": 26.6, "LDA": 17.8, "one-shot HSE06": 32.3}, "energy_of_the_change_from_the_bare_film_eV": {"for": "each pair of charges", "r²SCAN+rVV10": -4.744, "r²SCAN": -4.628, "PBEsol": -4.236, "LDA": -4.556, "methods_agree_on_the_sign": "yes"}}, "r²SCAN+rVV10_stress": {"about": "The film's stress beyond its crystal's, as the mean of its two faces. It's positive where a face would shrink, and x is along the cell's first axis.", "surface_stress_N_per_m": {"xx": 1.54, "yy": 1.83, "xy": 0.24}}, "r²SCAN+rVV10_polarisation": {"the_crystal's_bound_charge_by_formal_charges": "2.96 e on each face of the cell (135 μC/cm²), positive on the top", "opposite_charge_of_the_moved_ions_e": 3, "cations'_mean_shift_against_the_anions_along_x_y_and_the_normal_A": {"in_the_crystal": [0.0, 0.0, 0.64], "in_the_film's_middle": [0.0, 0.0, 0.647]}, "about_that_shift": "The film's is the crystal's, plus the mean change in each middle cation's offset from the centre of the 5 anions that are its nearest in the unstrained crystal.", "that_shift_in_the_middle_along_the_crystal's_as_percent_of_it": 101}, "levels_eV": {"the_top's_vacuum_over_the_bottom's": {"r²SCAN+rVV10": 1.24, "r²SCAN": 1.25, "PBEsol": 1.21, "LDA": 1.19}, "about_the_edges": "Against the vacuum beside each face. The film's own edges are its last filled and first empty levels, wherever in the film they lie. The crystal's edges are those of the bulk, placed by the mean potential at the middle layers' cations, so they leave out surface states and confinement.", "the_film's_own_edges": {"r²SCAN+rVV10": {"top": {"ionisation_energy": 5.12, "electron_affinity": 3.1}, "bottom": {"ionisation_energy": 3.89, "electron_affinity": 1.87}, "gap": 2.02}, "one-shot HSE06": {"top": {"ionisation_energy": 5.69, "electron_affinity": 2.81}, "bottom": {"ionisation_energy": 4.45, "electron_affinity": 1.57}, "gap": 2.88}}, "the_crystal's_edges": {"r²SCAN+rVV10": {"top": {"ionisation_energy": 5.33, "electron_affinity": 3.04}, "bottom": {"ionisation_energy": 4.09, "electron_affinity": 1.8}, "gap": 2.28}, "one-shot HSE06": {"top": {"ionisation_energy": 5.87, "electron_affinity": 2.72}, "bottom": {"ionisation_energy": 4.64, "electron_affinity": 1.48}, "gap": 3.16}}}, "r²SCAN+rVV10_structure": {"about": "Coordinations are Hoppe's effective ones, with their weighted bond lengths. An anion's charge is Bader's, with its hydrogens'. A face's anions are those down to 1.2 Å under its outer layer of cations.", "space_group_within_0.05_A": "P1", "its_cut_leaves_two_like_faces": false, "the_crystal": {"coordination": 4.0, "bond_A": 1.949, "bader_charge_e": 1.62, "anions": ["8 N on 4 cations at 1.95 Å, -1.62 e"]}, "layers_of_cations_from_the_top": {"coordination": [4.5, 4.0, 4.0, 4.0, 4.0, 4.0, 4.0, 4.0, 4.0, 4.0], "bond_A": [2.003, 1.939, 1.949, 1.948, 1.948, 1.948, 1.948, 1.948, 1.949, 1.937], "bader_charge_e": [1.74, 1.66, 1.62, 1.62, 1.62, 1.62, 1.62, 1.62, 1.62, 1.63]}, "spacings_between_them_A": [2.812, 2.587, 2.594, 2.593, 2.593, 2.593, 2.592, 2.592, 2.599], "their_changes_from_the_crystal's_percent": [8.4, -0.3, 0.0, 0.0, -0.1, 0.0, -0.1, -0.1, 0.2], "each_face's_anions_and_any_foreign_ones_inside": {"top": ["2 N on 4 cations at 1.97 Å, -1.59 e", "1 NH on 3 cations at 2.05 Å, -1.05 e", "1 NH2 on 2 cations at 2.06 Å, -0.54 e", "2 O on 3 cations at 1.99 Å, -1.30 e", "1 O on 4 cations at 2.06 Å, -1.32 e"], "bottom": ["1 N on 3 cations at 1.88 Å, -1.60 e", "3 NH on 3 cations at 1.96 Å, -1.10 e"]}, "cell_A": [[6.369, 0.0, 0.0], [3.185, 5.516, 0.0], [0.0, 0.0, 41.2]], "fractional_positions": {"H": "0.7568 0.6553 0.8303; 0.4851 0.4759 0.8279; 0.0469 0.5338 0.8275; 0.3299 0.3383 0.1697; 0.8348 0.8334 0.1697; 0.3298 0.8334 0.1697", "N": "0.8962 0.5738 0.8142; 0.4998 0.4832 0.8034; 0.1776 0.1705 0.7648; 0.1626 0.6605 0.7554; 0.8335 0.3369 0.6984; 0.3285 0.8412 0.6970; 0.3325 0.3295 0.6966; 0.8297 0.8325 0.6953; 0.6658 0.1697 0.6340; 0.1665 0.6674 0.6339; 0.6636 0.6669 0.6338; 0.1631 0.1691 0.6337; 0.8317 0.8347 0.5711; 0.3320 0.3345 0.5709; 0.3315 0.8349 0.5708; 0.8316 0.3348 0.5707; 0.1650 0.6679 0.5080; 0.6651 0.6682 0.5080; 0.6652 0.1677 0.5080; 0.1652 0.1680 0.5080; 0.8318 0.3347 0.4451; 0.3318 0.8346 0.4450; 0.3318 0.3347 0.4450; 0.8318 0.8346 0.4450; 0.1653 0.6680 0.3821; 0.1652 0.1680 0.3821; 0.6653 0.6679 0.3821; 0.6653 0.1680 0.3821; 0.3318 0.3349 0.3192; 0.8320 0.8347 0.3192; 0.3318 0.8347 0.3192; 0.8319 0.3348 0.3190; 0.1651 0.6681 0.2563; 0.6644 0.1675 0.2561; 0.1664 0.1675 0.2561; 0.6644 0.6695 0.2561; 0.3318 0.3344 0.1945; 0.8312 0.8351 0.1945; 0.3318 0.8352 0.1944; 0.8316 0.3349 0.1929", "O": "0.9871 0.9842 0.8062; 0.6465 0.7048 0.7585; 0.6728 0.1402 0.7560", "Ga": "0.8572 0.3095 0.7908; 0.3053 0.8207 0.7796; 0.8608 0.8162 0.7786; 0.3550 0.3428 0.7735; 0.1657 0.1690 0.7161; 0.6604 0.6744 0.7129; 0.6685 0.1627 0.7103; 0.1631 0.6680 0.7101; 0.8332 0.3357 0.6504; 0.3306 0.8379 0.6498; 0.3313 0.3325 0.6495; 0.8307 0.8338 0.6486; 0.6653 0.1689 0.5867; 0.1659 0.6677 0.5867; 0.6646 0.6673 0.5866; 0.1643 0.1683 0.5865; 0.8319 0.8346 0.5238; 0.3320 0.3346 0.5237; 0.3317 0.8347 0.5236; 0.8317 0.3347 0.5236; 0.1651 0.6680 0.4607; 0.6652 0.6681 0.4607; 0.6652 0.1679 0.4607; 0.1652 0.1680 0.4607; 0.8319 0.3347 0.3978; 0.3320 0.8347 0.3978; 0.3320 0.3346 0.3978; 0.8319 0.8347 0.3978; 0.1653 0.6681 0.3349; 0.1648 0.1683 0.3349; 0.6654 0.6676 0.3349; 0.6655 0.1683 0.3349; 0.3327 0.3330 0.2721; 0.3327 0.8357 0.2721; 0.8299 0.8357 0.2721; 0.8318 0.3348 0.2716; 0.1650 0.6682 0.2097; 0.6719 0.1752 0.2086; 0.1510 0.1752 0.2086; 0.6719 0.6543 0.2086"}}, "run_times": ["a crystal's r²SCAN+rVV10 relaxation in VASP, with steps from PET-MAD (4 atoms): 391 s on 8 vCPUs (AMD EPYC).", "a search of the faces with the learned potential PET-MAD, 5 runs (20 to 89 atoms): 58 to 373 s each on 16 vCPUs (AMD EPYC, Intel Xeon).", "a film's r²SCAN+rVV10 relaxation in VASP, with steps from PET-MAD, 6 runs (89 atoms): 1,040 to 2,853 s each on 32 vCPUs (AMD EPYC, Intel Xeon).", "relaxations with the learned potential PET-MAD, 3 runs (89 atoms): 25 to 35 s each on 8 vCPUs (AMD EPYC, Intel Xeon).", "a film's single points in VASP, in r²SCAN+rVV10, r²SCAN, PBEsol and the LDA, with Bader's charges by critic2 (89 atoms): 3,328 s on 32 vCPUs (AMD EPYC).", "a film's one-shot HSE06 single point in VASP, after one in r²SCAN+rVV10 (89 atoms): 5,019 s on 32 vCPUs (AMD EPYC).", "a crystal's single points in VASP, in r²SCAN+rVV10, r²SCAN, PBEsol and the LDA, with Bader's charges by critic2 (16 atoms): 402 s on 16 vCPUs (AMD EPYC).", "a crystal's one-shot HSE06 single point in VASP, after one in r²SCAN+rVV10 (16 atoms): 633 s on 16 vCPUs (AMD EPYC).", "a crystal's single points in VASP, in r²SCAN+rVV10, r²SCAN, PBEsol and the LDA, with Bader's charges by critic2, 2 runs (4 atoms): 160 to 286 s each on 8 vCPUs (AMD EPYC).", "a crystal's one-shot HSE06 single point in VASP, after one in r²SCAN+rVV10 (4 atoms): 320 s on 8 vCPUs (AMD EPYC).", "a film's r²SCAN+rVV10 relaxation in VASP, with steps from PET-MAD, 3 runs (20 atoms): 852 to 2,409 s each on 16 vCPUs (Intel Xeon).", "a film's single points in VASP, in r²SCAN+rVV10, r²SCAN, PBEsol and the LDA, with Bader's charges by critic2 (20 atoms): 1,951 s on 16 vCPUs (Intel Xeon).", "a film's r²SCAN+rVV10 single point in VASP, as a triplet (20 atoms): 1,007 s on 16 vCPUs (Intel Xeon).", "a molecule's r²SCAN+rVV10 relaxation in VASP, and its single points in the other functionals (3 atoms): 457 s on 16 vCPUs (AMD EPYC)."]}